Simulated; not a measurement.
{"formula": "BiF3", "space_group": "Cmcm", "property": "orbital make-up of the electronic states", "method": {"name": "r²SCAN+rVV10, with Löwdin's projections of the states", "program": "our DFT code", "known_error": "In our tests on 61 crystals, our DFT code and VASP agreed within 0.05 eV on a centre and 1 point on a share nine times in ten, but another choice of orbitals often changes a share by 10 to 60% of itself, and typically moves a centre by 0.1 eV, or by 0.3 for an early metal's d and 0.7 for a metal's p."}, "notes": ["Our DFT code projects the states on free atoms' orbitals, made orthogonal by Löwdin's method, and our own script averages over energy, so counts and shares are approximate.", "A shell's centre is the mean energy of the middle 80% of its filled states, over all its element's atoms, and its marks are the means around their 10% and 90% points. Its count includes its share of the bonds, so a formally empty shell has one too.", "What a shell has below the lowest energy that is counted, as in the 2s bands of N, O and F, is left out, so its count can be short.", "Energies are from the valence-band top, and states are counted down to −12 eV, or −17 for Bi 6s. A shell may have gaps between its marks, so its centre is a mean and needn't be a level. Weight in a distant band can pull a mark far out, and the centre too.", "The shares of the highest filled and the lowest empty state are means over any states that are degenerate with them. Those within 0.3 eV can differ, since a flatter band nearby can outweigh that state.", "The rest of the states lies in shells that aren't named, such as most elements' outer s, or in no orbital, as between the atoms.", "These states are calculated without spin–orbit coupling, which would split Bi 6p.", "The remaining notes are on the crystal's structure and ground state.", "Without spin–orbit coupling, the gap in r²SCAN+rVV10 of a compound of Pb, Bi or Po can be far wider than the real one, as it is in PbTe and Bi₂Te₃.", "With spin–orbit coupling a gap in r²SCAN+rVV10 is usually too narrow, so it needn't be nearer the real one than the gap without."], "caution": "The crystal's structure or ground state is in some doubt; see the notes after the results.", "structure": {"cell": {"a": 6.909, "b": 7.492, "c": 3.978}, "sites": [["Bi", "4c", 0, 0.2378, 0.25], ["F", "4c", 0, 0.9184, 0.25], ["F", "8g", 0.1925, 0.6313, 0.25]], "relaxed_in": "r²SCAN+rVV10", "starting_structure": "a calculated one from the Alexandria database"}, "values": {"filled_shells": {"Bi 6s": {"electrons_per_atom": 1.9, "centre_eV": -6.91, "lower_mark_eV": -9.0, "upper_mark_eV": -0.4}, "Bi 6p": {"electrons_per_atom": 1.0, "centre_eV": -3.62, "lower_mark_eV": -4.7, "upper_mark_eV": -1.8}, "F 2p": {"electrons_per_atom": 5.6, "centre_eV": -2.28, "lower_mark_eV": -4.5, "upper_mark_eV": -0.8}}, "shares_within_0.3_eV_of_the_valence_band_top_percent": {"F 2p": 74, "Bi 6s": 23, "Bi 6p": 2, "the rest": 1}, "shares_within_0.3_eV_of_the_conduction_band_bottom_percent": {"Bi 6p": 72, "F 2p": 12, "Bi 6s": 1, "the rest": 15}, "shares_of_the_highest_filled_state_percent": {"F 2p": 74, "Bi 6s": 23, "Bi 6p": 2, "the rest": 1}, "shares_of_the_lowest_empty_state_percent": {"Bi 6p": 72, "F 2p": 12, "the rest": 16}}, "ground_state": {"method": "r²SCAN+rVV10", "program": "our DFT code", "energy_above_hull_meV_per_atom": 54, "magnetic_order": "none"}, "notes_on_the_results": {"notes": ["The remaining notes are on the crystal's structure and ground state.", "The crystal's relaxation moved far from the starting structure.", "The crystal's strongest bonds, judged by their lengths, formed layers before its relaxation, and now form a three-dimensional network.", "The crystal lies 54 meV per atom above another structure of this formula, one from the Materials Project in space group Pnma."]}, "run_times": {"this_property": ["Our DFT code, r²SCAN+rVV10 single point with density of states (8 atoms, 175 k-points, 1,694-point k-mesh for the density of states): 10 s on 16 vCPUs (Intel Xeon)."]}}